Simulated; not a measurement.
{"formula": "Na4Tl3CoO8", "space_group": "R-3m", "property": "Bader charges", "method": {"name": "r²SCAN, with Bader's analysis of the density", "program": "our DFT code", "known_error": "In our tests on over 100 crystals, our DFT code's and VASP's mean charges of an element differed by 0.01 e in the median, and by about 0.3 e at most, in perchlorates, where our DFT code's match a calculation with all the electrons."}, "notes": ["A Bader charge is not an oxidation state: in a salt it's usually smaller, and in an alloy it also counts how the atoms share the space.", "Our own script averages the atoms' charges, and gives any maximum of the density on a bond between two like atoms of a non-metal or metalloid to those atoms.", "The values leave out spin–orbit coupling."], "structure": {"cell": {"a": 6.524, "c": 16.211}, "sites": [["Na", "3a", 0, 0, 0], ["Na", "9e", 0.5, 0, 0], ["Tl", "9d", 0.5, 0, 0.5], ["Co", "3b", 0, 0, 0.5], ["O", "6c", 0, 0, 0.245], ["O", "18h", 0.1464, 0.8536, 0.5689]], "relaxed_in": "r²SCAN", "starting_structure": "a calculated one from the Alexandria database"}, "values": {"mean_charges_e": {"Na": 0.87, "Tl": 1.47, "Co": 1.48, "O": -1.17}, "mean_basin_volumes_Å3": {"Na": 8.1, "Tl": 15.8, "Co": 8.0, "O": 13.9}}, "ground_state": {"method": "r²SCAN", "program": "our DFT code", "energy_above_hull_meV_per_atom": 75, "magnetic_order": "none"}, "notes_on_the_results": {"notes": ["The remaining notes are on the crystal's structure and ground state.", "The crystal's relaxation began in space group C2/m with 16 atoms in the primitive cell, and ended within 0.03 Å of the higher symmetry of space group R-3m.", "At its size, the gap in r²SCAN is typically 20 to 40% too narrow, by our tests, and can be under half the real one."]}, "run_times": {"this_property": ["Our DFT code, r²SCAN single point with Bader charges (16 atoms, 6×6×6 k-mesh): 23 s on 4 vCPUs (Intel Xeon)."]}}